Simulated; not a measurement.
{"material": "A free film of cubic (fluorite, Fm-3m) CeO2 with (110) faces, 8 layers of cations thick, at -2% biaxial strain, bare", "series": ["A free film of cubic (fluorite, Fm-3m) CeO2 with (110) faces, 8 layers of cations thick, bare. What changes is the strain."], "method": "Plane-wave PAW DFT in VASP 6.6.1, with static nuclei and a 600 eV cutoff, on a neutral periodic film of Ce16O32 with 14 Å of vacuum and a dipole correction. It was cut from the crystal's r²SCAN+rVV10 structure (indexed on a cell of 5.427, 5.427 and 5.427 Å at 90.0°, 90.0° and 90.0°), with a face of 5.318 × 7.521 Å at 90.0°. Energies are on a 2×1 k-mesh that is shifted off Γ. Levels are on a 2×2 one with Γ, which can miss a band's edge, and so are HSE06's energies, as differences from r²SCAN+rVV10's. One-shot HSE06 is HSE06's energy and levels on r²SCAN+rVV10's orbitals, without self-consistency. There is no vibrational energy, substrate or electrode. The learned potential PET-MAD, with an electrostatic term of ours, relaxed 229 arrangements of a face on 1 cut between the layers of cations, with the inside held, and then 10 whole films. It also relaxed 1 start made from the forms that like films take at another thickness or strain, in a smaller cell or in a like compound. With steps from PET-MAD, r²SCAN+rVV10 relaxed 1 structure. No larger cell was searched, and no other phase unless this film or a like one fell into it. Every atom was free, with no symmetry. The other functionals' values are single points on that structure and on its crystal's. By our own marks, a film keeps its phase if at most a twentieth of its middle layers' bonds break, as few are new, and as vectors they lie within 0.35 Å of the crystal's on average. A bond that moves by over 1.2 Å counts as broken.", "known_errors": ["r²SCAN+rVV10's bare surface energies, as means over Wulff shapes, against 17 measured on oxides, nearly all by calorimetry on powders: 28% off on average (our mark is 25%), and 7 are too large in size; the changes between them are 79% off (mark 50%), and 37 of 49 go the right way. This missed our marks. The measurements disagree too: monoclinic ZrO2 has 3.45 J/m² by its heat of solution (Radha et al., 2009), and 1.93 by that of adsorbing water (Drazin and Castro, 2015).", "r²SCAN+rVV10's shifts of the outer atoms, against 18 from diffraction on TiO2, Al2O3, MgO and ZnO: 64% off on average (our mark is 40%), and 12 are too large in size; 16 of 18 have the right sign. This missed our marks.", "The crystals' ionisation energies in HSE06, one-shot or self-consistent, against 9 from photoemission on oxides and GaN: 7% off on average (our mark is 10%), and 3 are too large in size; the changes between them are 71% off (mark 50%), and 24 of 27 go the right way. This missed our marks.", "A search with twice the effort, from another seed, found a lower form, by over 0.02 J/m², in 0 of 40 bare films that keep their phase. The largest gain was 0.00 J/m², or 0% of their mean surface energy.", "The records give the forms so found, but a film with no such start may have missed as much.", "In PBEsol, Quantum ESPRESSO's energies for each area differ from VASP's by 1.1% on average, in 82 of our bare films.", "On average over the 20 of our bare CeO2 films that had both, one-shot HSE06 differs from self-consistent HSE06 by 1.1% in the energy for each area, -0.05 eV (-0.7%) in the ionisation energy and +1.02 eV (+32.1%) in the gap."], "thickness_at_the_crystal's_density_nm": 1.57, "r²SCAN+rVV10_phase": "Of the 96 bonds that its middle has as cut, it has broken 0, and it has made 0 new. As vectors they lie 0.05 Å from the crystal's. The coordination there is 8.0. So it keeps its phase.", "energies": {"about": "The film's energy over that of its crystal under the same strain, for the area of its two faces, so it's their mean.", "surface_energy_J_per_m2": {"r²SCAN+rVV10": 1.427, "r²SCAN": 1.203, "PBEsol": 1.142, "LDA": 1.335, "one-shot HSE06": 1.15, "HSE06": 1.156, "spread_as_percent_of_the_main_value": 20}, "the_compound's_usual_phase": "cubic (fluorite, Fm-3m)", "the_film's_energy_over_that_phase's_crystal_meV_per_cation": {"r²SCAN+rVV10": 476.2, "r²SCAN": 413.2, "PBEsol": 372.4, "LDA": 414.0, "one-shot HSE06": 371.1, "HSE06": 374.5}, "its_own_crystal's_part_of_that_meV_per_cation": {"r²SCAN+rVV10": 30.8, "r²SCAN": 37.7, "PBEsol": 16.1, "LDA": -2.7, "one-shot HSE06": 12.1, "HSE06": 13.8}}, "r²SCAN+rVV10_stress": {"about": "The film's stress beyond its crystal's, as the mean of its two faces. It's positive where a face would shrink, and x is along the cell's first axis.", "surface_stress_N_per_m": {"xx": -0.06, "yy": 3.64, "xy": 0.01}, "the_crystal's_own_GPa": {"xx": -7.64, "yy": -4.99, "xy": -0.02}}, "levels_eV": {"the_top's_vacuum_over_the_bottom's": {"r²SCAN+rVV10": 0.0, "r²SCAN": 0.0, "PBEsol": 0.0, "LDA": 0.0, "HSE06": 0.0}, "about_the_edges": "Against the vacuum beside each face. The film's own edges are its last filled and first empty levels, wherever in the film they lie. The crystal's edges are those of the bulk, placed by the mean potential at the middle layers' cations, so they leave out surface states and confinement.", "the_film's_own_edges": {"r²SCAN+rVV10": {"top": {"ionisation_energy": 5.01, "electron_affinity": 3.18}, "bottom": {"ionisation_energy": 5.01, "electron_affinity": 3.18}, "gap": 1.82}, "one-shot HSE06": {"top": {"ionisation_energy": 5.6, "electron_affinity": 1.46}, "bottom": {"ionisation_energy": 5.59, "electron_affinity": 1.46}, "gap": 4.13}, "HSE06": {"top": {"ionisation_energy": 5.55, "electron_affinity": 2.47}, "bottom": {"ionisation_energy": 5.55, "electron_affinity": 2.46}, "gap": 3.08}}, "the_crystal's_edges": {"r²SCAN+rVV10": {"top": {"ionisation_energy": 5.4, "electron_affinity": 3.21}, "bottom": {"ionisation_energy": 5.4, "electron_affinity": 3.21}, "gap": 2.19}, "one-shot HSE06": {"top": {"ionisation_energy": 5.92, "electron_affinity": 1.47}, "bottom": {"ionisation_energy": 5.92, "electron_affinity": 1.47}, "gap": 4.45}, "HSE06": {"top": {"ionisation_energy": 6.01, "electron_affinity": 2.48}, "bottom": {"ionisation_energy": 6.01, "electron_affinity": 2.48}, "gap": 3.53}}}, "r²SCAN+rVV10_structure": {"about": "Coordinations are Hoppe's effective ones, with their weighted bond lengths. An anion's charge is Bader's, with its hydrogens'. A face's anions are those down to 1.2 Å under its outer layer of cations.", "space_group_within_0.05_A": "Pmmn", "its_cut_leaves_two_like_faces": true, "the_crystal": {"coordination": 8.0, "bond_A": 2.333, "bader_charge_e": 2.38, "anions": ["8 O on 4 cations at 2.34 Å, -1.19 e"]}, "layers_of_cations_from_the_top": {"coordination": [6.0, 7.9, 8.0, 8.0, 8.0, 8.0, 7.9, 6.0], "bond_A": [2.263, 2.334, 2.332, 2.334, 2.334, 2.332, 2.334, 2.263], "bader_charge_e": [2.31, 2.38, 2.38, 2.38, 2.38, 2.38, 2.38, 2.31]}, "spacings_between_them_A": [1.73, 2.066, 1.914, 1.992, 1.914, 2.066, 1.73], "their_changes_from_the_crystal's_percent": [-11.7, 5.5, -2.3, 1.7, -2.3, 5.5, -11.7], "each_face's_anions_and_any_foreign_ones_inside": {"top": ["4 O on 3 cations at 2.29 Å, -1.16 e"], "bottom": ["4 O on 3 cations at 2.29 Å, -1.16 e"]}, "cell_A": [[5.318, 0.0, 0.0], [0.0, 7.521, 0.0], [0.0, 0.0, 27.7]], "fractional_positions": {"O": "0.2589 0.4985 0.7466; 0.2589 0.9985 0.7466; 0.7406 0.9984 0.7466; 0.7406 0.4984 0.7466; 0.2521 0.7485 0.6768; 0.2521 0.2485 0.6768; 0.7468 0.2484 0.6768; 0.7468 0.7484 0.6768; 0.2482 0.9984 0.6063; 0.2482 0.4984 0.6063; 0.7507 0.4985 0.6063; 0.7507 0.9985 0.6063; 0.7478 0.7484 0.5353; 0.7478 0.2484 0.5353; 0.2508 0.2485 0.5353; 0.2508 0.7485 0.5353; 0.7508 0.4984 0.4647; 0.7508 0.9984 0.4647; 0.2478 0.4984 0.4647; 0.2478 0.9984 0.4647; 0.2504 0.7484 0.3937; 0.2504 0.2484 0.3937; 0.7479 0.7483 0.3937; 0.7479 0.2483 0.3937; 0.7517 0.4984 0.3232; 0.7517 0.9984 0.3232; 0.2464 0.4983 0.3232; 0.2464 0.9983 0.3232; 0.2397 0.7483 0.2534; 0.2397 0.2483 0.2534; 0.7580 0.2484 0.2534; 0.7580 0.7484 0.2534", "Ce": "0.4995 0.2484 0.7420; 0.4995 0.7484 0.7420; 0.9994 0.4984 0.6796; 0.9994 0.9984 0.6796; 0.4994 0.7484 0.6050; 0.4994 0.2484 0.6050; 0.9993 0.9984 0.5359; 0.9993 0.4984 0.5359; 0.4992 0.2484 0.4640; 0.4992 0.7484 0.4640; 0.9991 0.4984 0.3950; 0.9991 0.9984 0.3950; 0.4990 0.7484 0.3204; 0.4990 0.2484 0.3204; 0.9989 0.9984 0.2579; 0.9989 0.4984 0.2579"}}, "run_times": ["a crystal's r²SCAN+rVV10 relaxation in VASP, with steps from PET-MAD, 2 runs (12 atoms): 352 to 441 s each on 16 vCPUs (AMD EPYC).", "a search of the faces with the learned potential PET-MAD, 2 runs (48 atoms): 154 to 285 s each on 16 vCPUs (AMD EPYC).", "a film's r²SCAN+rVV10 relaxation in VASP, with steps from PET-MAD (48 atoms): 795 s on 16 vCPUs (AMD EPYC).", "relaxations with the learned potential PET-MAD (48 atoms): 39 s on 8 vCPUs (AMD EPYC).", "a film's single points in VASP, in r²SCAN+rVV10, r²SCAN, PBEsol and the LDA, with Bader's charges by critic2 (48 atoms): 1,046 s on 16 vCPUs (AMD EPYC).", "a film's one-shot HSE06 single point in VASP, after one in r²SCAN+rVV10 (48 atoms): 895 s on 16 vCPUs (AMD EPYC).", "a film's HSE06 single point in VASP, after one in r²SCAN+rVV10 (48 atoms): 5,378 s on 32 vCPUs (Intel Xeon).", "a crystal's single points in VASP, in r²SCAN+rVV10, r²SCAN, PBEsol and the LDA, with Bader's charges by critic2, 2 runs (12 atoms): 156 to 277 s each on 8 vCPUs (AMD EPYC, Intel Xeon).", "a crystal's one-shot HSE06 single point in VASP, after one in r²SCAN+rVV10, 3 runs (12 atoms): 147 to 197 s each on 8 vCPUs (AMD EPYC, Intel Xeon).", "a crystal's HSE06 single point in VASP, after one in r²SCAN+rVV10, 2 runs (12 atoms): 883 to 1,293 s each on 16 vCPUs (AMD EPYC).", "a crystal's single points in VASP, in r²SCAN+rVV10, r²SCAN, PBEsol and the LDA, with Bader's charges by critic2 (12 atoms): 230 s on 16 vCPUs (AMD EPYC).", "a crystal's HSE06 single point in VASP, after one in r²SCAN+rVV10 (12 atoms): 1,043 s on 32 vCPUs (AMD EPYC)."]}